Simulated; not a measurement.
{"step": "CoCp(CO)2* + O* → Co(CO)2* + cyclo[CH(O)CHCHCHCH]*", "abbreviations": {"Cp": "cyclopentadienyl, C5H5"}, "face": "Co(0001)", "about": "Part of a network of reactions for the thermal atomic layer deposition of Co on itself. The slab was cut from the crystal at rev-vdW-DF2's lattice (a = 2.478, c = 4.003 Å), and is 6.0 Å thick, with its lowest 50% of atoms held. It's a magnet in rev-vdW-DF2, with up to 1.7 μB on an atom, and the learned potentials that proposed its structures take no spin. In rev-vdW-DF2's tests of this slab with Cl, CO and an adatom, a finer k-mesh than the energies' moved an energy of adsorption by up to 0.02 eV (1.2%), a wider cell (where the site was the same) by 0.01 eV (0.7%), and more held layers by 0.02 eV (0.9%), where the percentages are of those energies' mean size. r²SCAN+rVV10 makes the clean slab a stronger magnet than rev-vdW-DF2 does (1.80 μB an atom against 1.67), and can stand apart on it: counted from CH₄ and H₂, it puts a C atom 0.67 eV higher, against at most 0.13 on the pure metals without spin.", "method": "Plane-wave PAW DFT in our DFT code. rev-vdW-DF2 made the structures and vibrations, from starts that learned potentials proposed, and r²SCAN+rVV10, optB88-vdW and RPBE are single points on those structures. optB88-vdW is close kin to rev-vdW-DF2, so their agreement shows little, and RPBE has no dispersion, so it binds large fragments too weakly. A star marks what is adsorbed. Each fragment is alone in its cell on a clean face, where a film that grows is crowded and rough. Energies are electronic, with no zero-point energy unless they say so. The slab is Co100, with its lowest 50 atoms held, in a cell of 1.33 nm² by 22.5 Å, with a dipole correction. Its k-mesh is 2×2 shifted for structures and 2×2 shifted for energies, which are extrapolated from a Gaussian smearing of 0.2 eV. Each energy had a search for lower electronic states. rev-vdW-DF2's also tested for a magnet, and the other methods have spin only where it found one. Wavenumbers are with the slab held still, so by the reduced mass the stretch of a bond to one of its atoms is too low, by up to about half where that atom is much the lighter. Reactants and products are each at their lowest found, and apart, from runs that aren't among those timed here. For a metal complex that any cycle doses, a whole silane, H2, O2, O3 and N2O, that is only among the forms in which it lands from the gas. Atoms count as bonded within 1.22 times the sum of their covalent radii plus 0.1 Å, and hollows of different stacking aren't told apart.", "search": "The learned potential PET-MAD began 64 scans, and refined the lowest, which it also tried at 24 other places. Another learned potential climbed from 32 copies of the lowest tops. DFT tried 3 of the lowest paths, and a lower one may exist. Moves between sites and conformers are taken to be faster than the step. One calculator jumped between all these structures, which is the likely cause of any warning on its trajectory's energy.", "known_errors": ["Against 15 barriers of small molecules on Ru, Rh, Ir and NiAl, derived from measurements (three are those of functionals that match molecular beams, one of them RPBE), the mean absolute error was 0.41 eV (46% of the mean size) in rev-vdW-DF2, 0.50 (55%) in r²SCAN+rVV10, 0.35 (39%) in optB88-vdW and 0.16 (18%) in RPBE. On average rev-vdW-DF2 put the 7 from the gas 0.56 eV (77%) too low, the 5 splittings on the surface 0.29 eV (31%) too low and the 3 recombinations 0.28 eV (22%) too high. In rev-vdW-DF2, 29 differences between them of over 0.2 eV (0.87 on average) were 58% off, and 86% had the right sign. So rev-vdW-DF2 missed our pass mark (0.2 eV and 25%, with differences under 50% off and 85% right in sign). RPBE met it. Trends between faces are barely tested. No measured case had a halogen, a precursor or a large ligand, or was on Mo or a silicide.", "In all 26 whole reactions that were checked against tabulated enthalpies (of metal halides, carbonyls and RuO₄), all four methods put the way from the gaseous precursor to the film too far uphill, by a mean 1.6 to 1.9 eV a molecule (47% to 57% of the mean size). Their spread doesn't show this error, and how it's shared among the steps is unknown.", "A random 162 steps were searched again on PET-MAD alone, about three times as hard and from another seed. In rev-vdW-DF2 its top was over 0.1 eV lower (about 14% of a typical barrier) in 24, and that much higher in 11. Only 10 of the lower ones were converged saddles that lead to the products, and those were at most 0.5 eV lower.", "As a test of the program alone, VASP made r²SCAN+rVV10 single points on the same structures for 1099 steps of smaller fragments without spin. Its barriers differed from our DFT code's by a mean 0.004 eV (0.6% of their mean size), and by at most 0.03."], "outcome": "On the lowest proposed path DFT couldn't converge this step's saddle, so the barrier is only an estimate, which may be too high or too low. The top is no stationary point: DFT relaxed it with its reacting coordinates held where PET-MAD's path was highest, and with springs on any other bond within the adsorbate that was about to part. Its distances from the slab were held too, as a first relaxation slid away from that point or was otherwise unsound. ", "reaction_energy_eV": {"rev-vdW-DF2": 1.07, "r²SCAN+rVV10": 0.81, "optB88-vdW": 1.16, "RPBE": 1.34, "range": "0.53 eV, 48% of their mean size (0.35 eV without RPBE)", "signs": "agree"}, "in_rev-vdW-DF2": {"apart": {"CoCp(CO)2*": "Co to 3 Co; C to 3 Co (×2); O to 1 Co (×2)", "O*": "O to 3 Co", "Co(CO)2*": "Co to 3 Co; C to 1 Co; C to 3 Co", "cyclo[CH(O)CHCHCHCH]*": "O to 3 Co; C to 1 Co (×5)"}, "at_the_top": {"bonds_to_the_slab_Å": {"Co1–Co(s)": [2.23, 2.35, 2.61], "C2–Co(s)": [2.13, 2.22, 2.34], "C4–Co(s)": [2.06], "C10–Co(s)": [2.0], "C12–Co(s)": [1.87, 1.91, 2.11], "O13–Co(s)": [2.13], "C14–Co(s)": [1.9, 1.95, 2.14], "O15–Co(s)": [2.03], "O16–Co(s)": [1.86, 1.99]}, "own_bonds_Å": {"C2–C4": 1.49, "Co1–C6": 1.9, "C4–C6": 1.47, "C6–C8": 1.54, "C2–C10": 1.46, "C8–C10": 1.58, "Co1–C12": 2.06, "C12–O13": 1.24, "Co1–C14": 1.87, "C14–O15": 1.25, "C8–O16": 1.43}, "bader_charge_e": -2.05, "bader_charges_e": {"Co1": 0.51, "C2": -0.24, "C4": -0.19, "C6": -0.17, "C8": 0.49, "C10": -0.18, "C12": 0.32, "O13": -1.06, "C14": 0.34, "O15": -1.06, "O16": -1.04}, "work_function_eV": {"clean": 5.22, "with_it": 4.65}, "d_band_centre_of_the_bonded_atoms_when_clean_eV": -1.39, "moment_of_the_cell_μB": {"clean": 165.6, "with_it": 162.86}, "largest_move_of_a_slab_atom_Å": 0.26, "wavenumbers_cm-1": "7 80 102 123 161 163 168 213 248 263 268 282 312 343 358 363 377 398 410 437 490 520 568 678 727 746 780 807 829 878 916 929 935 981 1014 1149 1184 1208 1234 1271 1289 1426 1438 2850 2916 2950 3016 3032"}}, "notes": ["Whatever has over nine atoms other than H is in a wider cell than the rest. Each energy is taken against its own cell's clean slab."], "doubts": ["Some of these results are doubtful; see the notes after them."], "notes_on_the_results": {"doubts": ["CoCp(CO)2* changes the cell's moment by -2.1 μB in rev-vdW-DF2, but by +0.0 in r²SCAN+rVV10, so their magnetic states may differ.", "The top changes the cell's moment by -2.7 μB in rev-vdW-DF2, but by +1.6 in r²SCAN+rVV10, so their magnetic states may differ."]}, "run_times": ["a search for a fragment's poses with the learned potential PET-MAD (115 atoms): 2,870 s on 16 vCPUs (Intel Xeon).", "a search for a step's saddles with the learned potential PET-MAD (116 atoms): 6,608 s on 16 vCPUs (Intel Xeon).", "rev-vdW-DF2 search for a saddle and its ends in our DFT code, with the learned potential PET-MAD choosing the steps (116 atoms): 37,376 s on 16 vCPUs (Intel Xeon).", "rev-vdW-DF2 relaxation of a slab in our DFT code (100 atoms): 225 s on 16 vCPUs (AMD EPYC).", "rev-vdW-DF2 single point on a slab in our DFT code, with a search for lower electronic states, 3 runs (100 to 116 atoms): 259 to 962 s each on 16 vCPUs (AMD EPYC, Intel Xeon).", "r²SCAN+rVV10 single point on a slab in our DFT code, with a search for lower electronic states, 2 runs (100 to 116 atoms): 455 to 1,317 s each on 16 vCPUs (AMD EPYC, Intel Xeon).", "optB88-vdW single point on a slab in our DFT code, with a search for lower electronic states, 2 runs (100 to 116 atoms): 285 to 1,091 s each on 16 vCPUs (AMD EPYC, Intel Xeon).", "RPBE single point on a slab in our DFT code, with a search for lower electronic states, 2 runs (100 to 116 atoms): 281 to 290 s each on 16 vCPUs (AMD EPYC).", "searches for saddles and their ends with a learned potential, and not DFT (116 atoms): 38 s on one shared H100.", "rev-vdW-DF2 relaxation of a held top in our DFT code, with the learned potential PET-MAD choosing the steps (116 atoms): 283 s on 16 vCPUs (AMD EPYC).", "rev-vdW-DF2 force constants of an adsorbate by finite differences in our DFT code, 3 runs (116 atoms): 1,314 to 3,529 s each on 16 vCPUs (AMD EPYC, Intel Xeon)."]}